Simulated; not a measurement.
{"formula": "K6GaP5", "space_group": "Pmmn", "property": "spin–orbit splittings at the band edges", "method": {"name": "r²SCAN with spin–orbit coupling", "program": "dft", "known_error": "In our tests on 11 semiconductors with no atom heavier than tellurium, r²SCAN's split-off energies were typically 5% under the measured ones (in Carrier and Wei, arXiv:cond-mat/0403409), while its gaps are usually too narrow, and its spin splittings have had only one test against measurement (Sakano et al., arXiv:1205.3005)."}, "notes": ["The bands, and so the gap, were made self-consistent with spin–orbit coupling, with no atom moved.", "The crystal has an inversion, which with time reversal keeps every level twofold, so no band's spins are split.", "Coordinates of k are in the reciprocal axes of the conventional cell."], "caution": "The crystal's structure or ground state is in some doubt; see the notes after the results.", "values": {"r²SCAN_gap_without_the_coupling_eV": 0.38, "r²SCAN_gap_with_the_coupling_eV": 0.38, "valence_top_at": "zone-boundary point k = (0, 0, 0.5)", "conduction_bottom_at": "zone-boundary point k = (0, 0, 0.5)", "valence_spin_splitting_meV": 0, "valence_spin_splitting_coefficient_α_eV_Å": 0, "conduction_spin_splitting_meV": 0, "conduction_spin_splitting_coefficient_α_eV_Å": 0}, "structure": {"origin_choice": 2, "cell": {"a": 5.187, "b": 13.184, "c": 10.054}, "sites": [["K", "2a", 0.25, 0.25, 0.1093], ["K", "2a", 0.25, 0.25, 0.776], ["K", "4e", 0.25, 0.103, 0.4512], ["K", "4e", 0.25, 0.5126, 0.8357], ["Ga", "2b", 0.25, 0.75, 0.4393], ["P", "2b", 0.25, 0.75, 0.663], ["P", "4e", 0.25, 0.6086, 0.3013], ["P", "4e", 0.25, 0.6612, 0.0911]], "relaxed_in": "r²SCAN+rVV10", "starting_structure": "a guess, made by putting other elements into another crystal's structure, and relaxing or resizing it with learned potentials"}, "ground_state": {"method": "r²SCAN+rVV10", "program": "dft", "energy_above_hull_meV_per_atom": 11, "magnetic_order": "none"}, "notes_on_the_results": {"notes": ["Without the coupling, neither edge is a threefold level that lies clear of the other bands, so no split-off energy is given.", "The remaining notes are on the crystal's structure and ground state.", "In r²SCAN+rVV10, a gap as narrow as this crystal's is often half the real one, or less."]}, "run_times": {"this_property": ["r²SCAN single point (24 atoms, 16 k-points): 13 s on 4 vCPUs (Intel Xeon).", "r²SCAN single point (24 atoms, 60 k-points): 13 s on 16 vCPUs (Intel Xeon).", "r²SCAN single point with band energies (24 atoms, 36 k-points, bands at 69 k-points): 29 s on 16 vCPUs (Intel Xeon).", "r²SCAN single point with band energies (24 atoms, 36 k-points, bands at 4 k-points): 24 s on 4 vCPUs (Intel Xeon).", "r²SCAN+SOC single point with band energies (24 atoms, 30 k-points, with a search for the band edges over many further k-points): 35 s on 16 vCPUs (Intel Xeon).", "Together these used 23 vCPU-minutes."]}}